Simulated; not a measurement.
{"formula": "La3Ag5", "space_group": "Fdd2", "property": "Bader charges", "method": {"name": "r²SCAN, with Bader's analysis of the density", "program": "our DFT code", "known_error": "In our tests on over 100 crystals, our DFT code's and VASP's mean charges of an element differed by 0.01 e in the median, and by about 0.3 e at most, in perchlorates, where our DFT code's match a calculation with all the electrons."}, "notes": ["Sites are numbered by element in the order of the structure's list, and are given only where an element's atoms differ by 0.05 e or more.", "A Bader charge is not an oxidation state: in a salt it's usually smaller, and in an alloy it also counts how the atoms share the space.", "Our own script averages the atoms' charges, and gives any maximum of the density on a bond between two like atoms of a non-metal or metalloid to those atoms.", "Electrons between the atoms, as in an electride, count as an atom's unless the density has a maximum there."], "structure": {"cell": {"a": 6.235, "b": 18.127, "c": 14.581}, "sites": [["La", "8a", 0, 0, 0], ["La", "16b", 0.0593, 0.1684, 0.5092], ["Ag", "8a", 0, 0, 0.4465], ["Ag", "16b", 0.0484, 0.1647, 0.0862], ["Ag", "16b", 0.0979, 0.1919, 0.8971]], "relaxed_in": "r²SCAN", "starting_structure": "a calculated one from the Alexandria database"}, "values": {"mean_charges_e": {"La": 1.41, "Ag": -0.85}, "charges_of_unlike_sites_e": {"Ag1": -0.88, "Ag2": -0.89, "Ag3": -0.8}, "mean_basin_volumes_Å3": {"La": 24.7, "Ag": 26.4}}, "ground_state": {"method": "r²SCAN", "program": "our DFT code", "energy_above_hull_meV_per_atom": 56, "magnetic_order": "none"}, "run_times": {"this_property": ["Our DFT code, r²SCAN single point with Bader charges (16 atoms, 256 k-points): 25 s on 16 vCPUs (AMD EPYC)."]}}